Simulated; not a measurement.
{"formula": "Ca3CuZn8", "space_group": "R3m", "property": "relaxed structure and formation energy", "method": {"name": "r²SCAN", "program": "dft", "known_error": "On alloys and other crystals with few anions or none in our tests, it missed measured formation enthalpies by 0.05 eV per atom and volumes by 1.5% on average. Its competing phases and elements may have used any of our builds. Put on one zero, their energies agreed within 0.13 meV per atom in nine of ten, but about one magnetic run in fifty ended in another state."}, "notes": ["The hull is built from a list of measured and predicted phases of these elements, in the same method. Most of those were relaxed by a learned potential and then loosely by DFT, which in a few left the potential's cell as it was.", "In our tests the cohesive energies of 22 transition metals missed by 0.4 eV per atom on average, and a compound carries its elements' errors in proportion.", "The states at the Fermi level are averaged over about 0.1 eV.", "A label such as Ca1 counts that element's sites, in the structure's order.", "The formation energy is relative to fcc Ca, fcc Cu and hcp Zn.", "Our list of phases has no other structure of this formula, so none was compared."], "structure": {"cell": {"a": 5.36, "c": 26.108}, "sites": [["Ca", "3a", 0, 0, 0], ["Ca", "3a", 0, 0, 0.1272], ["Ca", "3a", 0, 0, 0.5103], ["Cu", "3a", 0, 0, 0.6393], ["Zn", "3a", 0, 0, 0.3147], ["Zn", "3a", 0, 0, 0.8167], ["Zn", "9b", 0.1668, 0.8332, 0.9008], ["Zn", "9b", 0.1685, 0.8315, 0.3962]], "relaxed_in": "r²SCAN", "before_relaxation": {"source": "a calculated one from the Alexandria database", "space_group": "R3m", "cell": {"a": 5.369, "c": 27.136}, "sites": [["Ca", "3a", 0, 0, 0], ["Ca", "3a", 0, 0, 0.1279], ["Ca", "3a", 0, 0, 0.5122], ["Cu", "3a", 0, 0, 0.6248], ["Zn", "3a", 0, 0, 0.3162], ["Zn", "3a", 0, 0, 0.8193], ["Zn", "9b", 0.1669, 0.8331, 0.9025], ["Zn", "9b", 0.1675, 0.8325, 0.3985]]}}, "values": {"formation_energy_eV_per_atom": -0.173, "energy_above_hull_meV_per_atom": 112, "cohesive_energy_eV_per_atom": 2.0, "band_gap_eV": 0.0, "states_at_fermi_level_per_eV_per_atom": 0.37, "unenhanced_sommerfeld_coefficient_mJ_per_K2_per_mol_of_atoms": 0.88, "density_g_per_cm3": 5.42, "volume_Å3_per_atom": 18.04, "magnetic_order": "none", "dimensions_of_bonding": 3, "is_polar": true, "nearest_neighbours_Å": {"Zn–Zn": 2.61, "Cu–Zn": 2.81, "Ca–Zn": 3.02}, "neighbours": {"Ca1": "12 Zn (3 at 3.02, 3 at 3.13 and 6 at 3.14 Å), 3 Cu at 3.18 Å and 1 Ca at 3.32 Å", "Ca2": "12 Zn (3 at 3.15, 6 at 3.16 and 3 at 3.19 Å) and 4 Ca (1 at 3.32 and 3 at 3.36 Å)", "Ca3": "12 Zn (6 at 3.07, 3 at 3.17 and 3 at 3.37 Å), 3 Ca at 3.36 Å and 1 Cu at 3.37 Å", "Cu": "12 Zn (3 at 2.81, 3 at 3.10 and 6 at 3.27 Å) and 4 Ca (3 at 3.18 and 1 at 3.37 Å)", "Zn1": "6 Zn (3 at 2.61 and 3 at 2.64 Å), 3 Cu at 3.10 Å and 3 Ca at 3.13 Å [icosahedron]", "Zn2": "6 Zn (3 at 2.69 and 3 at 2.74 Å) and 6 Ca (3 at 3.15 and 3 at 3.17 Å) [icosahedron]", "Zn3": "6 Zn (1 at 2.61, 4 at 2.68 and 1 at 2.69 Å), 4 Ca (1 at 3.02, 2 at 3.07 and 1 at 3.19 Å) and 2 Cu at 3.27 Å [icosahedron]", "Zn4": "6 Zn at 2.64 to 2.74 Å, 1 Cu at 2.81 Å and 5 Ca (2 at 3.14, 2 at 3.16 and 1 at 3.37 Å) [icosahedron]"}, "lowest_mixture_of_other_formulas": [{"formula": "CaZn2", "space_group": "Imma", "share_of_atoms": 0.5, "formation_energy_eV_per_atom": -0.318, "structure_is_from": "the Materials Project"}, {"formula": "CaZn5", "space_group": "P6/mmm", "share_of_atoms": 0.25, "formation_energy_eV_per_atom": -0.263, "structure_is_from": "the Materials Project"}, {"formula": "CaCu2Zn3", "space_group": "P6/mmm", "share_of_atoms": 0.25, "formation_energy_eV_per_atom": -0.239, "structure_is_from": "Alexandria"}], "energy_above_that_mixture_meV_per_atom": 112}, "notes_on_the_results": {"notes": ["DFT reaches this structure both by itself and after a learned potential has taken the relaxation's first steps. No distortion of lower symmetry was looked for, except any that an order of spins or orbitals brings, so the crystal may be unstable against one.", "No lower state came from starting with parallel or opposed spins."]}, "run_times": {"relaxation_and_ground_state": ["The learned potential PET-MAD, first guess at the structure, which DFT may not use (12 atoms): 26 s on 4 vCPUs (AMD EPYC).", "r²SCAN single point, 10 runs (12 atoms): from 21 s (49 k-points, spin-polarised) to 53 s (196 k-points, spin-polarised, light settings) on 4 vCPUs (Intel Xeon), summing to 6.3 min.", "r²SCAN single point, 2 runs (24 atoms, 98 k-points, spin-polarised, light settings): 13 to 15 s each on 16 vCPUs (AMD EPYC).", "r²SCAN relaxation (12 atoms, 196 k-points, 5 steps): 7 s on 16 vCPUs (AMD EPYC).", "r²SCAN relaxation (12 atoms, 64 k-points, 7 steps): 50 s on 4 vCPUs (Intel Xeon).", "r²SCAN single point with band energies (12 atoms, 242 k-points, bands at 98 k-points): 18 s on 16 vCPUs (AMD EPYC).", "Together these used 44 vCPU-minutes."]}}